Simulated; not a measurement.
{"material": "amorphous P₀.₆Zr₀.₄O₂.₃ on monolayer WS₂", "family": "amorphous insulators on monolayer channels", "design": {"channel": "WS2", "host": "P", "guest": "Zr", "share": 0.4, "nitrogen": 0}, "what": "one periodic stack of amorphous P₀.₆Zr₀.₄O₂.₃ and monolayer WS₂, with two interfaces", "formula": "W12Zr15H8O89P22S24", "method": "A stack is periodic, with one perfect trigonal prismatic sheet of 12 formula units between the two faces of a film of the insulator. The film was melted and quenched alone by the learned potential PET-MAD, with every mass set to 25 u, and four hydrogens on each face, which extra anions balance (two H₂O in an oxide). Restraints kept it within 21 Å, the anions apart, and each hydrogen on an anion near its face. That potential, with D3's dispersion, laid the sheet on the film and set the stack's height. Then r²SCAN+rVV10 relaxed its atoms for up to about eight steps at Γ, and r²SCAN at one other k-point lined up the sheet and the film's middle by the potentials at their atoms. The insulator's edges are medians over 6 cells of the glass alone, which PET-MAD quenched and r²SCAN relaxed. They are from PBE0 with 1/ε∞ of exact exchange, in one snapshot of PET-MAD's zero-point and 300 K vibrations. The sheet is cut from the 2H crystal, as r²SCAN+rVV10 relaxes that. Its edges are the free sheet's in HSE06, each moved as spin–orbit coupling moves r²SCAN's. The code is our DFT code, but for the crystal, the spin–orbit shifts and the glass's ε∞, which are VASP's.", "check_against_measurements": {"summary": "This method failed its check, against 20 barriers for holes by photoemission on MoS₂ and WS₂ of one or more layers. A change of insulator was 1.31 eV off (root mean square), where 0.5 was allowed and predicting no change gives 1.28. The values were 1.0 eV off, and the worst, one each of TiO₂ and ZnO, 2.5 eV. Three changes of channel on silica were 0.95 eV off, against 0.57. Six conduction edges by internal photoemission were from 0.4 eV too low to 1.4 eV too high. These figures are from before hydrogen was tethered to the anions in the melt. The channel's gap, which the barrier for electrons subtracts, is unchecked, as are the density, the permittivity and the bonds.", "properties": {}}, "caveats": ["The barriers rest on the dipoles of the film's faces, which the potential and the assumed amount of hydrogen set, and the standard errors leave that out. The potential feels no long-range field, and nothing keeps a film unpolarised. So a stack's barriers are for the film's middle, between faces whose own can differ by 2 eV. An insulator that is grown on a sheet may meet it quite differently, and its screening of the sheet's gap isn't included.", "A stack has a gap if r²SCAN gives it over 0.3 eV at its one k-point. The others are averaged in, and the mean is unsound if they are the majority.", "By our own rule, a cell is partly crystallised if its cations' strongest Bragg peak is over half a perfect crystal's. Glassy ones have 0.15 to 0.4 of it, and some lie between.", "The hybrid's gaps of these glasses can miss those of real films by about 2 eV either way. Silica's is 9.9 eV against a measured 8.9 (Afanas'ev and Stesmans, 2000).", "The quick quench leaves defects in some films, such as molecules of water, or silicon with under four anions."], "this_stack": {"electron_barrier_ev": 0.806, "hole_barrier_ev": 4.683, "r2scan_gap_at_one_k_point_ev": 1.57}, "mean_of_all_stacks": {"electron_barrier_ev": 1.381, "hole_barrier_ev": 4.11, "percent_with_a_gap": 100.0}, "partly_crystallised": false, "strongest_bragg_peak_of_the_cations": 0.222, "closest_pair_across_without_hydrogen": {"atoms": "S–O", "angstrom": 2.95}, "hydrogens_on_no_anion": 0, "oxygens_with_two_or_more_hydrogens": 1, "quench_ps": 14.4, "structure_from_learned_potential": {"lattice_angstrom": [[10.97, 0.0, 0.0], [-5.485, 9.5, 0.0], [0.0, 0.0, 26.74]], "sites_fractional": [["W", 0.1632, 0.6628, 0.0559], ["S", 0.8298, 0.3303, 0.997], ["S", 0.8284, 0.3282, 0.1141], ["W", 0.3296, 0.9961, 0.0556], ["S", 0.9951, 0.6626, 0.9987], ["S", 0.9962, 0.6632, 0.1144], ["W", 0.1629, 0.1634, 0.0557], ["S", 0.8299, 0.8288, 0.9971], ["S", 0.8278, 0.83, 0.1139], ["W", 0.3288, 0.4953, 0.0551], ["S", 0.997, 0.1637, 0.997], ["S", 0.9953, 0.1625, 0.1139], ["W", 0.496, 0.829, 0.0546], ["S", 0.1626, 0.497, 0.997], ["S", 0.1638, 0.4966, 0.114], ["W", 0.4958, 0.3294, 0.0555], ["S", 0.1624, 0.9958, 0.9976], ["S", 0.1633, 0.9968, 0.1142], ["W", 0.6621, 0.6624, 0.0554], ["S", 0.3294, 0.329, 0.9969], ["S", 0.33, 0.3304, 0.114], ["W", 0.8303, 0.9964, 0.0548], ["S", 0.496, 0.6621, 0.9964], ["S", 0.4945, 0.6622, 0.1126], ["W", 0.663, 0.1633, 0.0548], ["S", 0.3286, 0.8294, 0.9971], ["S", 0.3313, 0.8301, 0.1138], ["W", 0.8282, 0.4951, 0.0561], ["S", 0.4955, 0.1625, 0.9969], ["S", 0.4966, 0.1631, 0.1136], ["W", 0.9956, 0.83, 0.0562], ["S", 0.6626, 0.4958, 0.9973], ["S", 0.6615, 0.4963, 0.1141], ["W", 0.9962, 0.3298, 0.0556], ["S", 0.6632, 0.9961, 0.9961], ["S", 0.6636, 0.9963, 0.1119], ["O", 0.5535, 0.0832, 0.6805], ["P", 0.881, 0.7745, 0.2983], ["P", 0.2986, 0.3445, 0.5702], ["O", 0.9757, 0.1575, 0.4899], ["O", 0.5927, 0.8134, 0.2024], ["Zr", 0.8436, 0.1035, 0.5493], ["O", 0.2434, 0.5287, 0.6516], ["O", 0.6502, 0.3826, 0.7479], ["O", 0.5545, 0.034, 0.2113], ["O", 0.7383, 0.3339, 0.4042], ["Zr", 0.6437, 0.2557, 0.4665], ["O", 0.2975, 0.7115, 0.7218], ["O", 0.4986, 0.5286, 0.213], ["O", 0.6476, 0.4396, 0.3279], ["O", 0.4095, 0.9903, 0.788], ["O", 0.0121, 0.3552, 0.4346], ["O", 0.3201, 0.666, 0.538], ["O", 0.0862, 0.0011, 0.6636], ["Zr", 0.1529, 0.5444, 0.5836], ["O", 0.6798, 0.929, 0.5211], ["O", 0.1588, 0.9798, 0.5816], ["O", 0.5199, 0.3713, 0.4493], ["Zr", 0.8263, 0.963, 0.3512], ["O", 0.9242, 0.4072, 0.3228], ["Zr", 0.3269, 0.2075, 0.4282], ["O", 0.8069, 0.6398, 0.4105], ["P", 0.1088, 0.0674, 0.6128], ["O", 0.5328, 0.1841, 0.3073], ["O", 0.9743, 0.1283, 0.3971], ["P", 0.5089, 0.3056, 0.3173], ["O", 0.4151, 0.2113, 0.6936], ["Zr", 0.566, 0.4708, 0.5148], ["P", 0.5642, 0.9428, 0.4928], ["O", 0.7655, 0.4683, 0.4985], ["O", 0.8011, 0.6737, 0.777], ["O", 0.5411, 0.5411, 0.791], ["P", 0.6711, 0.6904, 0.7883], ["O", 0.4813, 0.7388, 0.6639], ["O", 0.6847, 0.7919, 0.8257], ["O", 0.1388, 0.4503, 0.7812], ["O", 0.0117, 0.2412, 0.296], ["O", 0.8087, 0.1992, 0.6886], ["O", 0.0377, 0.5002, 0.5117], ["O", 0.1274, 0.7783, 0.8955], ["O", 0.2011, 0.8591, 0.4927], ["O", 0.177, 0.0645, 0.489], ["P", 0.0414, 0.2262, 0.4401], ["O", 0.8257, 0.7509, 0.244], ["O", 0.408, 0.8814, 0.3024], ["P", 0.7671, 0.6458, 0.6264], ["O", 0.7944, 0.247, 0.5278], ["O", 0.7064, 0.2947, 0.6265], ["P", 0.9573, 0.3344, 0.6767], ["O", 0.9439, 0.6856, 0.3141], ["P", 0.3393, 0.0569, 0.8196], ["O", 0.7909, 0.2252, 0.2553], ["O", 0.0471, 0.7399, 0.7092], ["P", 0.3171, 0.6807, 0.669], ["O", 0.2457, 0.3091, 0.7562], ["O", 0.9776, 0.342, 0.6197], ["O", 0.0889, 0.4897, 0.8696], ["O", 0.3967, 0.2621, 0.3584], ["O", 0.0053, 0.6013, 0.5973], ["O", 0.561, 0.2755, 0.5379], ["O", 0.9713, 0.9344, 0.3118], ["Zr", 0.8148, 0.4231, 0.5621], ["O", 0.2403, 0.3692, 0.2439], ["O", 0.237, 0.5862, 0.4499], ["Zr", 0.5887, 0.0394, 0.285], ["Zr", 0.6198, 0.7171, 0.2585], ["O", 0.9827, 0.0692, 0.5903], ["O", 0.6703, 0.9047, 0.2988], ["O", 0.3357, 0.2764, 0.5272], ["P", 0.367, 0.6442, 0.4872], ["P", 0.6899, 0.1601, 0.6474], ["P", 0.8821, 0.2618, 0.3019], ["O", 0.4294, 0.5522, 0.4853], ["O", 0.4123, 0.0944, 0.6109], ["O", 0.3538, 0.0419, 0.8771], ["P", 0.1287, 0.9214, 0.4619], ["O", 0.7099, 0.5422, 0.5832], ["Zr", 0.8399, 0.5064, 0.3656], ["Zr", 0.8369, 0.5307, 0.7412], ["O", 0.2659, 0.7484, 0.629], ["O", 0.4384, 0.4698, 0.5841], ["O", 0.6479, 0.7472, 0.7303], ["O", 0.7097, 0.6813, 0.4899], ["Zr", 0.4565, 0.3571, 0.752], ["O", 0.0618, 0.2991, 0.7028], ["O", 0.9598, 0.4609, 0.6986], ["O", 0.9159, 0.4604, 0.8004], ["O", 0.4272, 0.1149, 0.4609], ["O", 0.4006, 0.212, 0.8091], ["O", 0.9038, 0.775, 0.6128], ["O", 0.7851, 0.857, 0.4193], ["O", 0.7756, 0.5735, 0.6727], ["P", 0.5632, 0.6638, 0.6843], ["O", 0.4378, 0.3269, 0.2697], ["O", 0.7853, 0.1399, 0.3391], ["P", 0.07, 0.5086, 0.4556], ["O", 0.1826, 0.9617, 0.8037], ["P", 0.1024, 0.2937, 0.7618], ["O", 0.2347, 0.2273, 0.6141], ["O", 0.9864, 0.1826, 0.7893], ["O", 0.1836, 0.3786, 0.558], ["Zr", 0.3567, 0.0745, 0.5332], ["O", 0.4699, 0.7948, 0.4652], ["O", 0.1711, 0.9692, 0.4083], ["P", 0.8089, 0.747, 0.4461], ["P", 0.068, 0.5159, 0.8138], ["O", 0.476, 0.9696, 0.5301], ["P", 0.3932, 0.4446, 0.2551], ["O", 0.446, 0.5558, 0.2975], ["O", 0.9635, 0.8286, 0.4703], ["O", 0.7045, 0.0632, 0.6115], ["O", 0.6636, 0.7042, 0.6376], ["O", 0.1502, 0.6744, 0.805], ["O", 0.293, 0.95, 0.6861], ["O", 0.7436, 0.7381, 0.3284], ["Zr", 0.2213, 0.8348, 0.7553], ["P", 0.4142, 0.0917, 0.6667], ["O", 0.6315, 0.0526, 0.4524], ["O", 0.2001, 0.2956, 0.4381], ["Zr", 0.0936, 0.8054, 0.6395], ["O", 0.0155, 0.5766, 0.4215], ["O", 0.4777, 0.5098, 0.6927], ["H", 0.3115, 0.8169, 0.3096], ["H", 0.0999, 0.2989, 0.275], ["H", 0.5809, 0.8961, 0.2], ["H", 0.6331, 0.1163, 0.1969], ["H", 0.2836, 0.9478, 0.8895], ["H", 0.1073, 0.5721, 0.8894], ["H", 0.0752, 0.7927, 0.8692], ["H", 0.0748, 0.7663, 0.926]]}, "structure_after_r2scan": {"lattice_angstrom": [[10.97, 0.0, 0.0], [-5.485, 9.5, 0.0], [0.0, 0.0, 26.74]], "sites_fractional": [["W", 0.1449, 0.6514, 0.0545], ["S", 0.8107, 0.3179, 0.9953], ["S", 0.8102, 0.3169, 0.113], ["W", 0.3109, 0.9842, 0.0543], ["S", 0.977, 0.6505, 0.9965], ["S", 0.9772, 0.6507, 0.1131], ["W", 0.1444, 0.1515, 0.0541], ["S", 0.8114, 0.8175, 0.9952], ["S", 0.8098, 0.8177, 0.1128], ["W", 0.3109, 0.4841, 0.0536], ["S", 0.978, 0.1516, 0.9952], ["S", 0.9774, 0.1509, 0.1127], ["W", 0.4776, 0.8173, 0.0535], ["S", 0.1435, 0.4848, 0.9954], ["S", 0.1447, 0.4841, 0.1127], ["W", 0.4773, 0.318, 0.0539], ["S", 0.1441, 0.9845, 0.9958], ["S", 0.1444, 0.985, 0.1131], ["W", 0.6439, 0.6508, 0.0537], ["S", 0.3107, 0.3173, 0.995], ["S", 0.3108, 0.3182, 0.1127], ["W", 0.8113, 0.9844, 0.0536], ["S", 0.4777, 0.6507, 0.9947], ["S", 0.4768, 0.6502, 0.1118], ["W", 0.6443, 0.151, 0.0537], ["S", 0.3106, 0.8178, 0.9953], ["S", 0.3122, 0.8179, 0.1129], ["W", 0.8098, 0.4835, 0.0544], ["S", 0.4772, 0.1509, 0.9954], ["S", 0.4776, 0.1519, 0.1124], ["W", 0.9773, 0.8181, 0.0546], ["S", 0.6442, 0.4841, 0.9952], ["S", 0.6435, 0.4844, 0.1128], ["W", 0.9771, 0.3176, 0.0541], ["S", 0.6445, 0.9845, 0.9949], ["S", 0.645, 0.984, 0.1118], ["O", 0.5643, 0.0936, 0.6805], ["P", 0.865, 0.7616, 0.2944], ["P", 0.3068, 0.3474, 0.5716], ["O", 0.9783, 0.1539, 0.4894], ["O", 0.5378, 0.7931, 0.2098], ["Zr", 0.8504, 0.1053, 0.5494], ["O", 0.2538, 0.5375, 0.654], ["O", 0.6672, 0.3986, 0.7485], ["O", 0.5389, 0.0359, 0.2143], ["O", 0.7416, 0.3349, 0.4043], ["Zr", 0.6499, 0.2558, 0.466], ["O", 0.3157, 0.728, 0.722], ["O", 0.4767, 0.5171, 0.2157], ["O", 0.6539, 0.4297, 0.3271], ["O", 0.4154, 0.9996, 0.794], ["O", 0.0174, 0.3547, 0.4363], ["O", 0.327, 0.6688, 0.5398], ["O", 0.0924, 0.0049, 0.6647], ["Zr", 0.161, 0.5471, 0.5852], ["O", 0.6841, 0.9292, 0.5228], ["O", 0.1682, 0.9868, 0.5827], ["O", 0.5221, 0.3722, 0.4494], ["Zr", 0.8405, 0.9693, 0.3465], ["O", 0.9389, 0.4004, 0.3267], ["Zr", 0.3303, 0.2069, 0.4272], ["O", 0.8171, 0.6406, 0.4079], ["P", 0.1163, 0.0727, 0.6141], ["O", 0.5272, 0.1694, 0.3119], ["O", 0.989, 0.1332, 0.3962], ["P", 0.5125, 0.2978, 0.3174], ["O", 0.4284, 0.2229, 0.6947], ["Zr", 0.5739, 0.4746, 0.5131], ["P", 0.5688, 0.9441, 0.4946], ["O", 0.7725, 0.4709, 0.4969], ["O", 0.8198, 0.692, 0.7751], ["O", 0.5603, 0.5611, 0.7893], ["P", 0.6902, 0.7101, 0.785], ["O", 0.4932, 0.7478, 0.6619], ["O", 0.7054, 0.8176, 0.8199], ["O", 0.1517, 0.4688, 0.7785], ["O", 0.9922, 0.2064, 0.2983], ["O", 0.818, 0.2076, 0.6897], ["O", 0.0435, 0.5017, 0.5129], ["O", 0.1104, 0.8005, 0.8922], ["O", 0.2118, 0.863, 0.4942], ["O", 0.1813, 0.0639, 0.4887], ["P", 0.049, 0.2267, 0.4405], ["O", 0.7994, 0.7345, 0.2418], ["O", 0.4201, 0.8605, 0.3068], ["P", 0.7784, 0.6518, 0.6251], ["O", 0.8031, 0.2497, 0.5284], ["O", 0.7198, 0.3039, 0.6261], ["P", 0.9685, 0.3407, 0.6785], ["O", 0.927, 0.67, 0.3085], ["P", 0.3412, 0.0724, 0.8198], ["O", 0.7886, 0.2262, 0.2595], ["O", 0.0603, 0.7478, 0.7096], ["P", 0.3295, 0.6913, 0.6695], ["O", 0.2647, 0.331, 0.7568], ["O", 0.9909, 0.3474, 0.6218], ["O", 0.1084, 0.49, 0.8673], ["O", 0.4011, 0.2657, 0.3584], ["O", 0.0143, 0.6045, 0.5979], ["O", 0.5708, 0.2802, 0.5371], ["O", 0.9684, 0.9212, 0.3052], ["Zr", 0.8242, 0.4287, 0.56], ["O", 0.2315, 0.344, 0.2547], ["O", 0.2424, 0.5853, 0.4519], ["Zr", 0.5902, 0.0335, 0.2846], ["Zr", 0.5988, 0.7091, 0.2596], ["O", 0.991, 0.0745, 0.591], ["O", 0.6905, 0.9158, 0.2934], ["O", 0.3394, 0.2741, 0.5294], ["P", 0.3729, 0.6461, 0.4888], ["P", 0.7015, 0.1694, 0.6477], ["P", 0.8779, 0.252, 0.3056], ["O", 0.4365, 0.5554, 0.4873], ["O", 0.4227, 0.1073, 0.6113], ["O", 0.3324, 0.0556, 0.8773], ["P", 0.1363, 0.9204, 0.4625], ["O", 0.7211, 0.5479, 0.5821], ["Zr", 0.8475, 0.5051, 0.3635], ["Zr", 0.8542, 0.5458, 0.7411], ["O", 0.2766, 0.7563, 0.629], ["O", 0.4472, 0.4722, 0.5848], ["O", 0.6664, 0.761, 0.7262], ["O", 0.7164, 0.682, 0.4864], ["Zr", 0.4728, 0.3733, 0.7522], ["O", 0.0702, 0.303, 0.7051], ["O", 0.9714, 0.4681, 0.6998], ["O", 0.9351, 0.4852, 0.8021], ["O", 0.4329, 0.1179, 0.4614], ["O", 0.4155, 0.2284, 0.8084], ["O", 0.9159, 0.7804, 0.6115], ["O", 0.8066, 0.8644, 0.4171], ["O", 0.7854, 0.583, 0.6724], ["P", 0.5769, 0.6743, 0.6817], ["O", 0.446, 0.3195, 0.269], ["O", 0.7786, 0.1347, 0.3435], ["P", 0.0754, 0.5084, 0.4566], ["O", 0.1916, 0.9853, 0.796], ["P", 0.1201, 0.3113, 0.7638], ["O", 0.2414, 0.233, 0.6164], ["O", 0.0103, 0.2027, 0.7942], ["O", 0.1922, 0.3824, 0.559], ["Zr", 0.3639, 0.0795, 0.5334], ["O", 0.4737, 0.7966, 0.4665], ["O", 0.1785, 0.9665, 0.4087], ["P", 0.82, 0.7485, 0.4434], ["P", 0.0869, 0.5338, 0.8145], ["O", 0.482, 0.9726, 0.5319], ["P", 0.3865, 0.4293, 0.2597], ["O", 0.4445, 0.5393, 0.3028], ["O", 0.9724, 0.8206, 0.4705], ["O", 0.7145, 0.07, 0.6125], ["O", 0.6743, 0.7113, 0.6343], ["O", 0.1732, 0.6926, 0.8075], ["O", 0.3052, 0.9609, 0.6865], ["O", 0.738, 0.7366, 0.3283], ["Zr", 0.2367, 0.8497, 0.7567], ["P", 0.4254, 0.1032, 0.667], ["O", 0.6355, 0.0532, 0.4541], ["O", 0.2083, 0.2987, 0.4413], ["Zr", 0.1042, 0.8113, 0.6397], ["O", 0.0218, 0.5763, 0.4222], ["O", 0.491, 0.5212, 0.6916], ["H", 0.3207, 0.8242, 0.3081], ["H", 0.0879, 0.2653, 0.2806], ["H", 0.5322, 0.8767, 0.2015], ["H", 0.5964, 0.1189, 0.1949], ["H", 0.2543, 0.9617, 0.888], ["H", 0.0993, 0.5404, 0.8955], ["H", 0.0372, 0.7963, 0.8709], ["H", 0.0689, 0.778, 0.9252]]}, "definitions": "The barrier for holes is the channel's valence edge less the insulator's, and that for electrons is the insulator's conduction edge less the channel's. By our own rule, the glass's valence edge passes over one filled level for every 20 anions, which in oxides usually puts it 0.2 to 0.7 eV under the highest, and with nitrogen can put it further. Its conduction edge passes over up to as many empty levels that are spread over fewer than ten atoms.", "run_times": ["r²SCAN and HSE06 on the channel in our DFT code, 2 runs (3 to 12 atoms): 22 to 28 s each on 16 vCPUs (AMD EPYC, Intel Xeon).", "melt, quench and vibrations of the glass with PET-MAD, 6 runs (99 atoms): 1,820 to 2,513 s each on 4 vCPUs (AMD EPYC).", "r²SCAN relaxation of the glass in our DFT code, 6 runs (99 atoms): 142 to 941 s each on 16 vCPUs (AMD EPYC, Intel Xeon).", "levels of the glass in our DFT code, once with HSE06 and twice with dielectric-dependent PBE0, 6 runs (99 atoms): 174 to 318 s each on 16 vCPUs (AMD EPYC).", "melt and quench of the film with PET-MAD, 16 runs (134 atoms): 1,453 to 2,413 s each on 4 vCPUs (AMD EPYC, Intel Xeon).", "relaxation of the sheet on the film with PET-MAD and D3, 16 runs (170 atoms): 520 to 1,025 s each on 4 vCPUs (AMD EPYC).", "r²SCAN+rVV10 relaxation of the stack in our DFT code, 16 runs (170 atoms): 60 to 242 s each on 16 vCPUs (AMD EPYC, Intel Xeon)."]}